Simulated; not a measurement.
{"molecule": "Fe(OAc)2", "what": "The cross section and rate for the ionisation of bis(acetato)iron by electrons, with its polarisability, in the gas", "formula": "C4H6FeO4", "ligands": {"OAc": "acetato"}, "about": "Each species is calculated as one molecule in vacuum, in its lowest form found. Molecules are chosen to fill series, and some have never been made.", "series": ["The ions of M(OAc)2, in the gas", "The ions of FeX2, in the gas", "The ions of Fe(OAc)ₙ, in the gas"], "method": {"structure": "The lowest form found of the neutral, a quintet, from starts that the learned potential OrbMol-v2 proposed. It was relaxed in ωB97X-D3(BJ), in PySCF.", "cross_section": "The binary-encounter-Bethe (BEB) model of Kim and Rudd (Phys. Rev. A 50, 3954), a formula with no fitted constant, on the binding and kinetic energies of Hartree–Fock orbitals from PySCF 2.15.1. Those are in def2-TZVP. The level with the largest share (86%) of the orbital that ωB97X-D3(BJ)'s ion lacks is moved to ωB97M-V's vertical ionisation energy, as is any that lies above that, and the others keep Hartree–Fock's energies, which are often too deep. The rates depend strongly on those levels, so they're rougher than the peak. It's the total over all the ions that a collision gives, but leaves out excitation followed by autoionisation. Orbitals of like energies are listed together. Atoms beyond Ne have that basis uncontracted, and SBKJC core potentials, after Huo and Kim (Chem. Phys. Lett. 319, 576). Ionisation from those cores is left out.", "on_G₀W₀'s_levels": "The same sum, on ωB97X-D3(BJ)'s orbitals in that basis, with their binding energies from PySCF's G₀W₀ (density-fitted, by analytic continuation), and with no level moved. Each estimates a band of the photoelectron spectrum, without spin–orbit coupling, though beyond about 20 eV a real band often breaks up into satellites. Levels that DFT puts deeper than 40 eV only keep DFT's energies, and are marked so. A level's make-up is Löwdin's, in the free atoms' orbitals. Each spin has levels of its own, which only roughly stand for the ion's multiplets.", "dipole_and_polarisability": "ωB97M-V without its VV10 term, in PySCF, with all electrons in x2c-TZVPPall and diffuse functions. The polarisability is the electronic part alone, from the dipole in small static fields."}, "checks_against_measurements": ["On 1 measured peak cross section of a transition metal's compound, BEB on Hartree–Fock's levels is off by 0.30 Å² (2.0%), but that is too few to judge. BEB on G₀W₀'s levels is off by 9.7%.", "The rates, and the cross sections away from the peak, aren't checked.", "On 23 measured first photoelectron bands of transition metals' compounds (mostly closed shells), G₀W₀ is off by a mean of 0.25 eV (2.6%) and at most 0.7 eV, which passes the limit of 5% that was set beforehand. Their deeper levels aren't checked.", "On 16 measured polarisabilities (of hydrides, halides, three metallocenes and OsO4), ωB97M-V is off by a mean of 0.31 Å³ (3.6%), which passes the limit of 6% that was set beforehand, as do its trends. It had no case like this one, so this counts as unchecked."], "vertical_ionisation_energy_eV": {"ωB97M-V": 8.81, "PBE0-D3(BJ)": 8.48, "r²SCAN-D4": 7.93, "B2GP-PLYP-D3(BJ)": 8.84}, "Hartree–Fock_orbitals_[binding_eV,kinetic_eV,electrons]": [[11.8, 146.7, 1, "moved to the ionisation energy"], [12.4, 81.6, 2], [12.5, 62.3, 4], [12.9, 65.9, 3], [13.6, 92.4, 1], [13.7, 53.9, 2], [14.9, 41.9, 2], [15.0, 36.1, 2], [15.5, 34.9, 4], [16.6, 185.6, 1], [17.0, 78.9, 2], [17.2, 123.5, 1], [17.4, 36.9, 2], [17.8, 59.1, 2], [17.9, 193.5, 1], [18.3, 55.1, 2], [18.4, 48.1, 3], [19.9, 123.1, 1], [19.9, 139.3, 2], [20.8, 59.7, 4], [27.6, 38.8, 4], [35.9, 77.1, 4], [39.3, 66.9, 4], [67.3, 101.9, 1], [69.0, 102.6, 2], [80.4, 104.9, 2], [82.6, 106.0, 1], [109.9, 55.7, 1], [120.5, 56.7, 1], [307.9, 436.0, 8], [559.2, 794.4, 8]], "BEB_cross_section_Å²": {"10 eV": 0.0329, "12 eV": 0.0909, "15 eV": 0.77, "20 eV": 3.39, "30 eV": 8.45, "50 eV": 13.6, "70 eV": 15.4, "100 eV": 15.9, "200 eV": 13.9, "500 eV": 8.85, "1000 eV": 5.56}, "its_peak": {"eV": 97, "Å²": 15.9}, "BEB_rate_coefficient_for_Maxwellian_electrons_m³_per_s": {"kT = 2 eV": {"value": 1.3e-16, "with_the_methods'_highest_and_lowest_ionisation_energies": [1.3e-16, 1.7e-16]}, "kT = 3 eV": {"value": 1.4e-15, "with_the_methods'_highest_and_lowest_ionisation_energies": [1.4e-15, 1.6e-15]}, "kT = 5 eV": {"value": 1.2e-14, "with_the_methods'_highest_and_lowest_ionisation_energies": [1.2e-14, 1.3e-14]}, "kT = 10 eV": {"value": 8.1e-14, "with_the_methods'_highest_and_lowest_ionisation_energies": [8.1e-14, 8.3e-14]}}, "on_G₀W₀'s_levels": {"G₀W₀_levels_[binding_eV,kinetic_eV,electrons,make-up]": [[8.8, 172.7, 1, "88% Fe 3d"], [10.4, 106.1, 2, "76% O 2p"], [11.1, 89.0, 1, "86% O 2p"], [11.2, 115.6, 1, "46% O 2p, 37% Fe 3d"], [11.3, 67.4, 4, "95% O 2p"], [11.4, 63.3, 1, "97% O 2p"], [11.8, 70.5, 1, "65% O 2p"], [12.3, 85.8, 1, "49% O 2p, 20% Fe 3d"], [12.5, 54.7, 1, "57% O 2p, 24% C 2p"], [12.5, 137.5, 1, "61% Fe 3d, 26% O 2p"], [13.2, 113.2, 2, "39% O 2p, 36% Fe 3d"], [13.3, 173.2, 1, "87% Fe 3d"], [13.4, 149.4, 1, "64% Fe 3d, 20% C 2p"], [14.0, 37.4, 2, "43% C 2p, 28% O 2p"], [14.3, 55.4, 2, "36% C 2p, 27% O 2p"], [14.6, 36.8, 2, "47% C 2p, 30% H 1s"], [14.7, 55.8, 2, "46% C 2p, 30% H 1s"], [16.2, 38.3, 4, "48% C 2p, 37% O 2p"], [16.4, 52.5, 5, "51% O 2p, 28% C 2p"], [16.8, 69.0, 3, "49% O 2p"], [18.6, 57.4, 4, "35% O 2p"], [24.4, 39.5, 4, "48% C 2s, 24% H 1s"], [30.3, 78.5, 4, "68% O 2s, 28% C 2p"], [33.4, 67.3, 4, "53% O 2s, 26% C 2s"], [61.6, 102.4, 3, "100% Fe 3p", "DFT's"], [66.7, 104.3, 2, "100% Fe 3p", "DFT's"], [68.2, 104.9, 1, "99% Fe 3p", "DFT's"], [97.1, 55.6, 1, "99% Fe 3s", "DFT's"], [102.4, 56.4, 1, "99% Fe 3s", "DFT's"], [281.7, 435.5, 8, "99% C 1s", "DFT's"], [523.0, 793.8, 8, "100% O 1s", "DFT's"]], "BEB_cross_section_Å²": {"10 eV": 0.0276, "12 eV": 0.303, "15 eV": 1.58, "20 eV": 5.06, "30 eV": 10.8, "50 eV": 16.4, "70 eV": 18.3, "100 eV": 18.8, "200 eV": 16.2, "500 eV": 10.3, "1000 eV": 6.43}, "its_peak": {"eV": 93, "Å²": 18.8}, "BEB_rate_coefficient_for_Maxwellian_electrons_m³_per_s": {"kT = 2 eV": 2.5e-16, "kT = 3 eV": 2.4e-15, "kT = 5 eV": 1.8e-14, "kT = 10 eV": 1.1e-13}, "agreement": "Its first level, at 8.84 eV, is within 1% of ωB97M-V's vertical ionisation energy. Its peak is 18% above that on Hartree–Fock's levels, and its rate at kT = 3 eV is 66% above theirs."}, "in_ωB97M-V": {"dipole_moment_D": 0.09, "mean_polarisability_Å³": 12.3}, "atoms_in_ωB97X-D3(BJ)_Å": "Fe 0.000 0.000 0.000; O 1.732 0.697 -0.888; C 1.123 0.720 -2.006; C 1.832 1.133 -3.264; O -0.096 0.354 -2.033; H 2.651 1.825 -3.033; H 1.122 1.578 -3.973; H 2.260 0.229 -3.725; O -1.133 0.496 1.654; C -1.122 -0.728 2.003; C -1.796 -1.171 3.270; O -0.501 -1.558 1.264; H -2.035 -2.241 3.226; H -2.696 -0.570 3.451; H -1.098 -1.000 4.105", "run_times": ["ωB97X-D3(BJ) relaxations of a neutral species, with its vibrations, and its single points in four functionals and with spin–orbit coupling, and its ions at that structure, its Hartree–Fock orbitals and its dipole in small fields, in PySCF (15 atoms): 2,078 s on 8 vCPUs (AMD EPYC).", "ωB97X-D3(BJ) single points of a neutral and its cation, with the neutral's Hartree–Fock orbitals and G0W0 levels, in PySCF (15 atoms): 475 s on 8 vCPUs (Intel Xeon)."]}